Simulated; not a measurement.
{"formula": "Mg(ClO3)2·2H2O", "space_group": "P2_1/c", "property": "Seebeck coefficient against doping and temperature", "of": {"carriers": "electrons"}, "method": {"name": "Boltzmann equation at a constant relaxation time, on HSE06's bands with spin–orbit coupling, as our own script fitted them to its levels and r²SCAN's", "program": "The DFT code and BoltzTraP2 26.3.1", "known_error": "In our only tests with gaps over 1 eV in r²SCAN, on three oxides and TiCoSb, whose gaps reach 2.2 eV, it fell short of all 14 measured coefficients, typically by a third. Our checks add no k-points between the lines that a note describes, so a value can occasionally be off by several times what they show, above all where many bands cross near an edge, as in a supercell."}, "notes": ["Each mass is that of one parabolic band with as many electrons and the same conductivity or Seebeck coefficient.", "The values without an axis are for grains of all orientations side by side. In so low a symmetry the axes are the conductivity's principal ones, which are found anew at each doping and temperature.", "While one sign of carrier conducts, the coefficient depends on how the relaxation time changes with energy, and not on its length. The second set of values has scattering in proportion to the density of states, which in doped crystals missed measurements by more, nearly always falling short, and sometimes had the wrong sign.", "Doping only moves the Fermi level in the static crystal's bands, which is crude at 10²¹ per cm³. Phonon drag and polarons are left out, and whether the crystal can be so doped or so heated isn't calculated.", "The remaining notes are on the crystal's structure and ground state.", "The gap in r²SCAN+rVV10 is typically 20 to 30% too narrow, by our tests."], "caution": "Some of these results are doubtful; see the notes after them.", "structure": {"cell": {"a": 6.223, "b": 5.328, "c": 9.78, "beta": 97.26}, "sites": [["Mg", "2a", 0, 0, 0], ["H", "4e", 0.2686, 0.1455, 0.4174], ["H", "4e", 0.3868, 0.2381, 0.0507], ["Cl", "4e", 0.2444, 0.6683, 0.2579], ["O", "4e", 0.0351, 0.6971, 0.3188], ["O", "4e", 0.1978, 0.7602, 0.6099], ["O", "4e", 0.269, 0.2078, 0.9767], ["O", "4e", 0.3939, 0.6384, 0.827]], "relaxed_in": "r²SCAN+rVV10", "starting_structure": "a calculated one from the Materials Project"}, "values": {"net_doping_per_cm3": [1e+18, 1e+19, 1e+20, 1e+21], "seebeck_coefficient_microvolt_per_K": {"300 K": [-664, -466, -272, -108], "600 K": [-764, -565, -369, -185], "900 K": [-817, -619, -421, -229]}, "seebeck_coefficient_with_scattering_by_density_of_states_microvolt_per_K": {"300 K": [-608, -410, -217, -55], "600 K": [-698, -500, -303, -122], "900 K": [-761, -562, -365, -179]}, "seebeck_coefficient_by_axis_microvolt_per_K": {"best conducting": {"300 K": [-668, -470, -276, -111], "600 K": [-776, -578, -381, -197], "900 K": [-829, -630, -433, -240]}, "second": {"300 K": [-669, -471, -277, -119], "600 K": [-766, -567, -370, -185], "900 K": [-820, -622, -424, -232]}, "third": {"300 K": [-646, -448, -253, -78], "600 K": [-727, -529, -332, -145], "900 K": [-773, -574, -376, -183]}}, "conductivity_over_relaxation_time_1e18_per_ohm_m_s": {"300 K": [0.012, 0.12, 1.2, 10], "600 K": [0.0094, 0.094, 0.93, 8.5], "900 K": [0.0078, 0.078, 0.77, 7.2]}, "conductivity_over_relaxation_time_by_axis_1e18_per_ohm_m_s": {"best conducting": {"300 K": [0.014, 0.14, 1.4, 13], "600 K": [0.012, 0.12, 1.2, 11], "900 K": [0.01, 0.1, 1.0, 9.9]}, "second": {"300 K": [0.014, 0.14, 1.4, 13], "600 K": [0.012, 0.12, 1.2, 11], "900 K": [0.0097, 0.097, 0.96, 9.1]}, "third": {"300 K": [0.0073, 0.072, 0.7, 5.1], "600 K": [0.0047, 0.047, 0.46, 3.7], "900 K": [0.0032, 0.032, 0.31, 2.7]}}, "fermi_level_above_the_conduction_band_bottom_eV": {"300 K": [-0.14, -0.08, -0.01, 0.08], "600 K": [-0.33, -0.21, -0.09, 0.04], "900 K": [-0.56, -0.38, -0.2, -0.01]}, "conductivity_mass_in_electron_masses": {"300 K": [2.4, 2.4, 2.4, 2.8], "600 K": [3.0, 3.0, 3.0, 3.3], "900 K": [3.6, 3.6, 3.7, 3.9]}, "seebeck_mass_in_electron_masses": {"300 K": [3.7, 3.7, 3.8, 4.0], "600 K": [4.1, 4.1, 4.1, 4.2], "900 K": [4.1, 4.1, 4.1, 4.1]}, "highest_power_factor_over_relaxation_time_1e10_W_per_m_K2_s": {"300 K": 12, "600 K": 29, "900 K": 38}, "doping_at_that_power_factor_per_cm3": {"300 K": 6e+20, "600 K": 1e+21, "900 K": 1e+21}, "seebeck_coefficient_at_that_power_factor_microvolt_per_K": {"300 K": -138, "600 K": -185, "900 K": -229}, "gap_of_these_bands_eV": 7.26}, "ground_state": {"method": "r²SCAN+rVV10", "program": "dft", "energy_above_hull_meV_per_atom": 56, "magnetic_order": "none"}, "notes_on_the_results": {"notes": ["The bands are r²SCAN's, corrected by a fit to HSE06's own levels at 36 k-points. Near the edges the fit misses a point that is left out of it by about 2 meV, on average.", "The bands have a gap of 7.26 eV, against a gap of 5.96 eV in r²SCAN with spin–orbit coupling.", "Within 0.3 eV of their bottom, the conduction bands have minima at a point near k = (0.5, 0.38, 0) (2 valleys), at a point near k = (0.5, 0.38, −0.5) (2 valleys, 0.13 eV higher), at Γ (one valley, 0.13 eV higher), at the zone-boundary point k = (0.5, 0.5, −0.5) (one valley, 0.18 eV higher) and further off at other points. Here k is in the reciprocal axes of the conventional cell. Valleys with a barrier of under 15 meV between them count as one. Where two bands cross, the interpolation can make the crossing look like a valley.", "The sums count the calculated bands' states within 1.2 eV of the band edges, with BoltzTraP2's limit on the Fermi function's argument (fd._FD_XMAX) set to 60. For the second set, our script finds the mean squared velocity at each energy in bins of 0.005 meV, on up to eight randomly shifted k-meshes.", "BoltzTraP2 interpolated the bands from 497 k-points that symmetry leaves distinct, and misses further points near the edges by about 2 meV. The crystal's lattice planes lie up to 9.7 Å apart, so each k-point near a band edge was put on a line of 12 across the zone, at right angles to those planes. As a check, the sums were repeated with lines of half as many, and with a Fourier series that is smoother from one line to the next, each time with other random shifts. That changes the given tables of Seebeck coefficients and conductivities by 2% or less, with a coefficient's size taken as at least 86 μV/K and at most 500.", "The highest power factor is sought among the dopings of 10¹⁷ to 10²¹ per cm³ that give the coefficient the carriers' own sign, and leave the Fermi level within 0.5 eV of the gap. At 600 and 900 K it is still rising at one of those limits."]}, "run_times": {"this_property": ["r²SCAN single point (30 atoms, 36 k-points): 16 s on 4 vCPUs (AMD EPYC).", "r²SCAN single point (30 atoms, 120 k-points): 11 s on 16 vCPUs (AMD EPYC).", "r²SCAN single point with band energies, 4 runs (30 atoms, 36 k-points): from 8 s (bands at 30 k-points) to 15 s (bands at 53 k-points) on 16 vCPUs (AMD EPYC), summing to 43 s.", "r²SCAN+SOC single point with band energies, 6 runs (30 atoms, 36 k-points): from 9 s (bands at 6 k-points) to 2.2 min (bands at 82 k-points) on 16 vCPUs, summing to 4.3 min.", "Gaussian-process model of a hybrid's correction to the bands, 3 runs: 1 to 2 s each on 4 vCPUs (AMD EPYC), summing to 5 s.", "HSE06+SOC single point with band energies, 2 runs (30 atoms, 12 k-points, light settings): 83 s (bands at 12 k-points) and 10 min (bands at 18 k-points) on 16 vCPUs.", "r²SCAN+SOC single point with band energies, 4 runs (30 atoms, 36 k-points): from 48 s (bands at 77 k-points) to 2.6 min (bands at 78 k-points) on 16 vCPUs (Intel Xeon), summing to 6.5 min.", "BoltzTraP2, band interpolation and Boltzmann transport, 3 runs (30 atoms, 18 bands): from 32 s (263 irreducible k-points) to 39 s (497 irreducible k-points) on 4 vCPUs (AMD EPYC), summing to 1.7 min.", "BoltzTraP2, band interpolation and search for valleys (30 atoms, 18 bands, 194 irreducible k-points): 4 s on 4 vCPUs (AMD EPYC).", "Together these used 6.4 vCPU-hours."]}}